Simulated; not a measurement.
{"formula": "Sr2Au8Bi", "space_group": "C2/m", "property": "Mössbauer parameters", "of": {"nucleus": "197Au"}, "method": {"name": "r²SCAN", "program": "dft", "known_error": "Those of linear gold(I) were 11 to 38% too small, and those of square-planar gold(III) up to 1.9 mm/s off, most of all where the measured one is near zero."}, "notes": ["Spin–orbit coupling is left out, which can move the gradients at and beside Au and Bi. In our tests it moved some heavy elements' by next to nothing, and Bi's in Bi₂Se₃ by over half.", "The line was fitted to shifts from −1.47 to +2.45 mm/s, so one outside that range may be further off."], "values": {"sites": {"Au1": {"isomer_shift_mm_per_s": null, "quadrupole_splitting_mm_per_s": 3.68, "Vzz_1e21_V_per_m2": 34.5, "asymmetry": 0.16, "Vzz_axis": "at 70° to its shortest bond (to Au)"}, "Au2": {"isomer_shift_mm_per_s": null, "quadrupole_splitting_mm_per_s": -1.21, "Vzz_1e21_V_per_m2": -11.2, "asymmetry": 0.31, "Vzz_axis": "towards a neighbouring Au"}, "Au3": {"isomer_shift_mm_per_s": null, "quadrupole_splitting_mm_per_s": -1.54, "Vzz_1e21_V_per_m2": -14.2, "asymmetry": 0.37, "Vzz_axis": "at 30° to its shortest bond (to Au)"}}}, "structure": {"cell": {"a": 5.7, "b": 18.46, "c": 5.427, "beta": 120.49}, "sites": [["Sr", "4g", 0, 0.1569, 0], ["Au", "4h", 0, 0.2469, 0.5], ["Au", "4i", 0.302, 0, 0.1802], ["Au", "8j", 0.1353, 0.3733, 0.3042], ["Bi", "2c", 0, 0, 0.5]], "relaxed_in": "r²SCAN", "starting_structure": "a calculated one from the Alexandria database"}, "ground_state": {"method": "r²SCAN", "program": "dft", "energy_above_hull_meV_per_atom": 83, "magnetic_order": "none"}, "notes_on_the_results": {"notes": ["The parameters are for atoms at rest. Velocities are for the γ ray of 77.3 keV. The splitting has the sign of eQVzz, for the ground level's tabulated quadrupole moment Q of +547 mb (Stone, IAEA, INDC(NDS)-0833, 2021). A site's number counts its element's sites in the structure's order.", "At Au1 the isomer shift comes out as +2.80 mm/s.", "At Au2 the isomer shift comes out as +1.87 mm/s.", "At Au3 the isomer shift comes out as +2.87 mm/s.", "By Löwdin's projections in the DFT code, Au1's d orbitals hold 9.72 electrons, and dxy + dx²−y² − (dxz + dyz)/2 − dz² is −0.02, with z along the axis of Vzz; Au2's d orbitals hold 9.75 electrons, and dxy + dx²−y² − (dxz + dyz)/2 − dz² is +0.01, with z along the axis of Vzz; Au3's d orbitals hold 9.74 electrons, and dxy + dx²−y² − (dxz + dyz)/2 − dz² is +0.01, with z along the axis of Vzz. These counts move charge from anions to cations, so they compare only between sites with like neighbours, and to about 0.03 electron. A positive imbalance makes Vzz more positive, but uneven p orbitals, which aren't counted, often outweigh it.", "The isomer shift is against a source in Pt, from the density at the nucleus by a straight line that is fitted to the measured shifts of 12 sites. It misses those by nearly a fifth of their range, so the shift isn't given as a value."]}, "run_times": {"this_property": ["r²SCAN single point with electric field gradients (11 atoms, 768 k-points): 29 s on 16 vCPUs (Intel Xeon).", "r²SCAN single point with electric field gradients on a coarser k-mesh as a check (11 atoms, 384 k-points): 1.7 min on 4 vCPUs (Intel Xeon).", "r²SCAN single point (11 atoms, 384 k-points): 46 s on 16 vCPUs (Intel Xeon).", "Together these used 27 vCPU-minutes."]}}